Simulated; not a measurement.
{"material": "amorphous Lu₂O₃ on In₂AsP", "family": "amorphous insulators on silicon, germanium and other cubic channels", "design": {"channel": "In2AsP", "host": "Lu", "guest": null, "share": 0.3, "nitrogen": 0}, "what": "one periodic stack of amorphous Lu₂O₃ and In₂AsP(001), with two interfaces", "formula": "In48Lu58As20O99P20", "method": "A stack is periodic, with two abrupt interfaces on In₂AsP(001), and has no native oxide, interlayer, hydrogen or fixed charge. Both of the channel's faces end in In. The insulator has just enough extra anions to take the electrons of the faces' cut bonds. The channel is an unstrained, ordered cell of eight atoms, and not a random alloy. The insulator was melted and quenched between the faces by the learned potential PET-MAD, with every mass set to 25 u, under restraints that keep the channel whole, its back bonds free of anions, the anions apart and the film unpolarised. Then r²SCAN relaxed it for up to about eight steps at one k-point, with the channel's inner planes held, and lined up the two sides by the potentials at their atoms. The insulator's edges are medians over 6 cells of the glass alone, which PET-MAD quenched and r²SCAN relaxed. They are from PBE0 with 1/ε∞ of exact exchange, in one snapshot of PET-MAD's zero-point and 300 K vibrations. The channel's edges are HSE06's at r²SCAN's lattice, with the valence edge raised as spin–orbit coupling raises r²SCAN's. The code is our DFT code, but for the channel's lattice and spin–orbit shift and the glass's ε∞, which are VASP's.", "check_against_measurements": {"summary": "This method failed its check, against internal photoemission from one group on 12 channels and photoemission from seven groups on silicon. Between channels, a change in the insulator's conduction edge over the channel's valence edge was 0.68 eV off (root mean square), where 0.5 was allowed and predicting no change gives 0.70. A change of insulator was 0.69 eV off for electrons, against 0.64, and 0.87 for holes, against 0.92. Without silica, both were about twice as far off as predicting no change. Against internal photoemission, the conduction edges of insulators other than silica lay 0.5 eV too low on silicon, on average, and 0.5 eV too high on germanium. Barriers for holes were 0.7 eV too high on average, and Al₂O₃'s and HfO₂'s on silicon 0.9 to 2.3 eV too high. Nine of the alloy channels weren't compared, SiGe among them. The channel's gap, which the barrier for electrons subtracts, is unchecked, as are the density, the permittivity and the bonds.", "properties": {}}, "caveats": ["The potential feels no long-range field, and it sets where the ions near the interface end up, and so the interface's dipole. Melting eight pairs again in r²SCAN moved their mean barriers by up to 0.7 eV, and the standard errors leave that out.", "A stack has a gap if r²SCAN gives it over 0.3 eV at its one k-point. The others are averaged in, and the mean is unsound if they are the majority.", "By our own rule, a cell is partly crystallised if its cations' strongest Bragg peak is over half a perfect crystal's. Glassy ones have 0.15 to 0.4 of it, and some lie between.", "The hybrid's gaps of these glasses can miss those of real films by about 2 eV either way. Silica's is 9.9 eV against a measured 8.9 (Afanas'ev and Stesmans, 2000)."], "this_stack": {"electron_barrier_ev": 2.19, "hole_barrier_ev": 2.561, "r2scan_gap_at_one_k_point_ev": 1.49}, "mean_of_all_stacks": {"electron_barrier_ev": 2.565, "hole_barrier_ev": 2.186, "percent_with_a_gap": 100.0}, "partly_crystallised": false, "strongest_bragg_peak_of_the_cations": 0.285, "mean_atom_of_the_channel_faces": {"bonds_to_insulator_anions": 2.562, "bonds_to_insulator_cations": 0.0, "bonds_along_the_face": 0.0, "share_with_under_four_bonds": 0.0}, "largest_force_left_ev_angstrom": 0.139, "quench_ps": 14.1, "structure_from_learned_potential": {"lattice_angstrom": [[12.012, 0.0, 0.0], [0.0, 12.012, 0.0], [0.0, 0.0, 31.839]], "sites_fractional": [["In", 0.02, 0.9588, 0.481], ["In", 0.2641, 0.2585, 0.4729], ["In", 0.966, 0.5077, 0.4855], ["In", 0.2675, 0.7433, 0.4649], ["In", 0.4881, 0.9631, 0.4674], ["In", 0.7568, 0.2662, 0.4652], ["In", 0.516, 0.4871, 0.4838], ["In", 0.7649, 0.7763, 0.468], ["P", 0.1161, 0.3769, 0.4314], ["As", 0.3775, 0.1189, 0.428], ["P", 0.131, 0.8655, 0.4242], ["As", 0.3915, 0.6065, 0.4235], ["P", 0.6245, 0.3842, 0.4247], ["As", 0.8824, 0.112, 0.4294], ["P", 0.6314, 0.8771, 0.4187], ["As", 0.8783, 0.6281, 0.4253], ["In", 0.0048, 0.2498, 0.3804], ["In", 0.2451, 0.0015, 0.3772], ["In", 0.0059, 0.7487, 0.3759], ["In", 0.2422, 0.4945, 0.3797], ["In", 0.5044, 0.2504, 0.3784], ["In", 0.7518, 0.0094, 0.3759], ["In", 0.5027, 0.7454, 0.3765], ["In", 0.7468, 0.5041, 0.3767], ["P", 0.125, 0.125, 0.3301], ["As", 0.375, 0.375, 0.3301], ["P", 0.125, 0.625, 0.3301], ["As", 0.375, 0.875, 0.3301], ["P", 0.625, 0.125, 0.3301], ["As", 0.875, 0.375, 0.3301], ["P", 0.625, 0.625, 0.3301], ["As", 0.875, 0.875, 0.3301], ["In", 0.004, 0.0, 0.2829], ["In", 0.246, 0.25, 0.2829], ["In", 0.004, 0.5, 0.2829], ["In", 0.246, 0.75, 0.2829], ["In", 0.504, 0.0, 0.2829], ["In", 0.746, 0.25, 0.2829], ["In", 0.504, 0.5, 0.2829], ["In", 0.746, 0.75, 0.2829], ["P", 0.125, 0.375, 0.2358], ["As", 0.375, 0.125, 0.2358], ["P", 0.125, 0.875, 0.2358], ["As", 0.375, 0.625, 0.2358], ["P", 0.625, 0.375, 0.2358], ["As", 0.875, 0.125, 0.2358], ["P", 0.625, 0.875, 0.2358], ["As", 0.875, 0.625, 0.2358], ["In", 0.004, 0.25, 0.1886], ["In", 0.246, 0.0, 0.1886], ["In", 0.004, 0.75, 0.1886], ["In", 0.246, 0.5, 0.1886], ["In", 0.504, 0.25, 0.1886], ["In", 0.746, 0.0, 0.1886], ["In", 0.504, 0.75, 0.1886], ["In", 0.746, 0.5, 0.1886], ["P", 0.125, 0.125, 0.1415], ["As", 0.375, 0.375, 0.1415], ["P", 0.125, 0.625, 0.1415], ["As", 0.375, 0.875, 0.1415], ["P", 0.625, 0.125, 0.1415], ["As", 0.875, 0.375, 0.1415], ["P", 0.625, 0.625, 0.1415], ["As", 0.875, 0.875, 0.1415], ["In", 0.0024, 0.0025, 0.0952], ["In", 0.2514, 0.2503, 0.0921], ["In", 0.0072, 0.496, 0.0946], ["In", 0.2475, 0.7482, 0.0951], ["In", 0.5009, 0.0072, 0.0939], ["In", 0.7464, 0.2505, 0.091], ["In", 0.5005, 0.5023, 0.0913], ["In", 0.7415, 0.7542, 0.0952], ["P", 0.1277, 0.3817, 0.0412], ["As", 0.3899, 0.1407, 0.0412], ["P", 0.1196, 0.871, 0.05], ["As", 0.38, 0.6421, 0.0435], ["P", 0.6223, 0.3756, 0.0419], ["As", 0.8813, 0.1219, 0.0441], ["P", 0.6298, 0.8873, 0.0488], ["As", 0.8786, 0.6285, 0.05], ["In", 0.0403, 0.2203, 0.9992], ["In", 0.2653, 0.9803, 0.0114], ["In", 0.9844, 0.7648, 0.9995], ["In", 0.2206, 0.542, 0.9989], ["In", 0.5435, 0.2439, 0.9807], ["In", 0.7442, 0.0018, 0.9922], ["In", 0.5216, 0.7755, 0.9935], ["In", 0.7459, 0.5171, 0.0017], ["O", 0.8652, 0.3667, 0.5055], ["O", 0.3493, 0.9415, 0.7987], ["Lu", 0.8294, 0.5313, 0.8907], ["Lu", 0.5814, 0.5068, 0.8136], ["O", 0.037, 0.275, 0.8146], ["O", 0.1603, 0.0487, 0.7184], ["O", 0.5822, 0.685, 0.8053], ["O", 0.9223, 0.0632, 0.8675], ["Lu", 0.0199, 0.2641, 0.5305], ["O", 0.4989, 0.3598, 0.9281], ["O", 0.5321, 0.784, 0.6793], ["O", 0.0846, 0.4408, 0.6343], ["O", 0.4373, 0.5236, 0.6489], ["O", 0.1325, 0.2767, 0.721], ["Lu", 0.5977, 0.2289, 0.6537], ["O", 0.8641, 0.8926, 0.5074], ["Lu", 0.0239, 0.7103, 0.9034], ["Lu", 0.6989, 0.7404, 0.6469], ["O", 0.9934, 0.5215, 0.7783], ["Lu", 0.7605, 0.7722, 0.9325], ["O", 0.2314, 0.4851, 0.7754], ["O", 0.2777, 0.1893, 0.7796], ["Lu", 0.8909, 0.3923, 0.8094], ["Lu", 0.3301, 0.4245, 0.9037], ["Lu", 0.7916, 0.4367, 0.6606], ["O", 0.9039, 0.0881, 0.7595], ["Lu", 0.787, 0.1213, 0.8235], ["O", 0.6582, 0.7036, 0.5105], ["Lu", 0.751, 0.0424, 0.523], ["O", 0.9792, 0.9676, 0.6041], ["O", 0.0779, 0.4525, 0.5345], ["Lu", 0.2949, 0.1889, 0.7061], ["O", 0.1556, 0.088, 0.9732], ["O", 0.475, 0.717, 0.9265], ["Lu", 0.0278, 0.0353, 0.9197], ["Lu", 0.5494, 0.4612, 0.6938], ["O", 0.3239, 0.557, 0.9466], ["Lu", 0.279, 0.173, 0.9339], ["O", 0.6921, 0.594, 0.6871], ["O", 0.0333, 0.2048, 0.5927], ["Lu", 0.0733, 0.2996, 0.8809], ["O", 0.6481, 0.6502, 0.9768], ["Lu", 0.5044, 0.7583, 0.5392], ["O", 0.1936, 0.6809, 0.8795], ["O", 0.3676, 0.8838, 0.9701], ["O", 0.3955, 0.8332, 0.4931], ["O", 0.2084, 0.3269, 0.9362], ["O", 0.44, 0.5827, 0.5342], ["O", 0.7387, 0.4395, 0.9407], ["Lu", 0.2133, 0.7699, 0.5736], ["O", 0.2103, 0.2526, 0.5355], ["Lu", 0.7413, 0.6052, 0.5569], ["O", 0.58, 0.9594, 0.5233], ["O", 0.5784, 0.8619, 0.8582], ["O", 0.6708, 0.1212, 0.7074], ["Lu", 0.2629, 0.4714, 0.6417], ["O", 0.6346, 0.9001, 0.9506], ["O", 0.9101, 0.6278, 0.5323], ["O", 0.8353, 0.4707, 0.595], ["O", 0.2617, 0.6456, 0.6198], ["Lu", 0.27, 0.926, 0.7403], ["Lu", 0.312, 0.3487, 0.8062], ["O", 0.2028, 0.0988, 0.6333], ["O", 0.3828, 0.0127, 0.7012], ["Lu", 0.0779, 0.4608, 0.7232], ["Lu", 0.9588, 0.6985, 0.7534], ["Lu", 0.7982, 0.2665, 0.9241], ["O", 0.6094, 0.1177, 0.8026], ["O", 0.0558, 0.7041, 0.6012], ["Lu", 0.2648, 0.4929, 0.5272], ["Lu", 0.1326, 0.5717, 0.8267], ["O", 0.5808, 0.6699, 0.5979], ["O", 0.4711, 0.5357, 0.866], ["O", 0.4472, 0.0562, 0.8615], ["Lu", 0.5998, 0.2469, 0.7578], ["O", 0.8609, 0.175, 0.5464], ["Lu", 0.5644, 0.5534, 0.9266], ["Lu", 0.1431, 0.7027, 0.6679], ["O", 0.3264, 0.4201, 0.5817], ["O", 0.9299, 0.3606, 0.695], ["O", 0.0617, 0.754, 0.8063], ["Lu", 0.5254, 0.9671, 0.8083], ["Lu", 0.7472, 0.3196, 0.5622], ["Lu", 0.5334, 0.0877, 0.5694], ["O", 0.3462, 0.2562, 0.8657], ["Lu", 0.001, 0.5381, 0.5868], ["O", 0.7014, 0.2051, 0.8755], ["O", 0.8872, 0.8925, 0.965], ["O", 0.8891, 0.6521, 0.944], ["O", 0.1265, 0.6897, 0.9669], ["Lu", 0.0717, 0.2664, 0.6549], ["Lu", 0.6166, 0.7147, 0.739], ["Lu", 0.2139, 0.8275, 0.837], ["O", 0.9714, 0.2111, 0.9384], ["Lu", 0.7259, 0.7759, 0.831], ["O", 0.4996, 0.26, 0.5909], ["O", 0.4983, 0.5649, 0.7453], ["Lu", 0.1261, 0.0489, 0.5712], ["Lu", 0.5736, 0.9674, 0.6922], ["Lu", 0.2911, 0.7354, 0.9339], ["Lu", 0.8676, 0.1109, 0.6103], ["Lu", 0.834, 0.2139, 0.7152], ["O", 0.7818, 0.2696, 0.781], ["Lu", 0.3135, 0.2386, 0.5903], ["O", 0.6888, 0.3475, 0.7087], ["O", 0.3907, 0.8251, 0.5906], ["O", 0.0681, 0.1022, 0.5098], ["O", 0.0802, 0.8835, 0.8883], ["O", 0.7118, 0.0442, 0.5858], ["Lu", 0.3238, 0.619, 0.7483], ["Lu", 0.522, 0.2139, 0.8758], ["Lu", 0.3402, 0.9784, 0.6316], ["O", 0.7516, 0.4952, 0.8284], ["Lu", 0.2816, 0.0867, 0.8347], ["O", 0.2017, 0.4235, 0.856], ["Lu", 0.0775, 0.1461, 0.7689], ["O", 0.7887, 0.7451, 0.7639], ["Lu", 0.9675, 0.9154, 0.8343], ["O", 0.3174, 0.6987, 0.8084], ["O", 0.7729, 0.2557, 0.6305], ["O", 0.1317, 0.9943, 0.8081], ["Lu", 0.4313, 0.6983, 0.6358], ["O", 0.1042, 0.8852, 0.5394], ["O", 0.9921, 0.5661, 0.8677], ["O", 0.8083, 0.7328, 0.5974], ["O", 0.5157, 0.0578, 0.6356], ["O", 0.9749, 0.8619, 0.717], ["O", 0.8658, 0.7907, 0.8735], ["O", 0.7961, 0.9377, 0.8093], ["O", 0.2206, 0.5517, 0.698], ["O", 0.6848, 0.6487, 0.8891], ["O", 0.1632, 0.1265, 0.8868], ["O", 0.7341, 0.8877, 0.6809], ["O", 0.2146, 0.6635, 0.5197], ["Lu", 0.9441, 0.812, 0.5674], ["O", 0.4729, 0.279, 0.7047], ["O", 0.1877, 0.8725, 0.6383], ["O", 0.699, 0.1647, 0.9684], ["Lu", 0.5035, 0.457, 0.5867], ["O", 0.0062, 0.6183, 0.6981], ["O", 0.4593, 0.1299, 0.937], ["Lu", 0.055, 0.9758, 0.6707], ["O", 0.6007, 0.8924, 0.754], ["O", 0.6576, 0.1978, 0.5164], ["Lu", 0.8151, 0.9263, 0.7396], ["O", 0.8999, 0.3605, 0.8776], ["O", 0.951, 0.1257, 0.6722], ["O", 0.3449, 0.8505, 0.8826], ["O", 0.4988, 0.3486, 0.8016], ["Lu", 0.4572, 0.7188, 0.8546], ["O", 0.3689, 0.3915, 0.4892], ["O", 0.2656, 0.2953, 0.6525], ["O", 0.6229, 0.409, 0.6332], ["O", 0.3497, 0.0655, 0.5717], ["O", 0.265, 0.7652, 0.7149], ["Lu", 0.482, 0.9429, 0.9146], ["O", 0.6363, 0.4537, 0.5389]]}, "structure_after_r2scan": {"lattice_angstrom": [[12.012, 0.0, 0.0], [0.0, 12.012, 0.0], [0.0, 0.0, 31.839]], "sites_fractional": [["In", 0.0073, 0.9498, 0.4823], ["In", 0.2548, 0.2589, 0.4706], ["In", 0.9708, 0.5039, 0.4846], ["In", 0.2581, 0.7355, 0.4665], ["In", 0.4748, 0.951, 0.468], ["In", 0.7574, 0.2657, 0.4652], ["In", 0.5081, 0.4826, 0.4845], ["In", 0.7492, 0.7675, 0.4698], ["P", 0.113, 0.3792, 0.429], ["As", 0.3747, 0.1161, 0.4288], ["P", 0.1269, 0.8638, 0.4255], ["As", 0.3886, 0.6059, 0.4243], ["P", 0.6229, 0.3843, 0.425], ["As", 0.8799, 0.1073, 0.4298], ["P", 0.6243, 0.8749, 0.4196], ["As", 0.8753, 0.6292, 0.4268], ["In", 0.0005, 0.2457, 0.3807], ["In", 0.243, 0.9994, 0.378], ["In", 0.003, 0.7471, 0.3767], ["In", 0.242, 0.4946, 0.3793], ["In", 0.5041, 0.2495, 0.3793], ["In", 0.7492, 0.0063, 0.3767], ["In", 0.4994, 0.7424, 0.3765], ["In", 0.7468, 0.5041, 0.3775], ["P", 0.125, 0.125, 0.3301], ["As", 0.375, 0.375, 0.3301], ["P", 0.125, 0.625, 0.3301], ["As", 0.375, 0.875, 0.3301], ["P", 0.625, 0.125, 0.3301], ["As", 0.875, 0.375, 0.3301], ["P", 0.625, 0.625, 0.3301], ["As", 0.875, 0.875, 0.3301], ["In", 0.004, 0.0, 0.2829], ["In", 0.246, 0.25, 0.2829], ["In", 0.004, 0.5, 0.2829], ["In", 0.246, 0.75, 0.2829], ["In", 0.504, 0.0, 0.2829], ["In", 0.746, 0.25, 0.2829], ["In", 0.504, 0.5, 0.2829], ["In", 0.746, 0.75, 0.2829], ["P", 0.125, 0.375, 0.2358], ["As", 0.375, 0.125, 0.2358], ["P", 0.125, 0.875, 0.2358], ["As", 0.375, 0.625, 0.2358], ["P", 0.625, 0.375, 0.2358], ["As", 0.875, 0.125, 0.2358], ["P", 0.625, 0.875, 0.2358], ["As", 0.875, 0.625, 0.2358], ["In", 0.004, 0.25, 0.1886], ["In", 0.246, 0.0, 0.1886], ["In", 0.004, 0.75, 0.1886], ["In", 0.246, 0.5, 0.1886], ["In", 0.504, 0.25, 0.1886], ["In", 0.746, 0.0, 0.1886], ["In", 0.504, 0.75, 0.1886], ["In", 0.746, 0.5, 0.1886], ["P", 0.125, 0.125, 0.1415], ["As", 0.375, 0.375, 0.1415], ["P", 0.125, 0.625, 0.1415], ["As", 0.375, 0.875, 0.1415], ["P", 0.625, 0.125, 0.1415], ["As", 0.875, 0.375, 0.1415], ["P", 0.625, 0.625, 0.1415], ["As", 0.875, 0.875, 0.1415], ["In", 0.9966, 0.0097, 0.0947], ["In", 0.2501, 0.2501, 0.0922], ["In", 0.0032, 0.4983, 0.0952], ["In", 0.251, 0.7448, 0.0962], ["In", 0.5014, 0.0065, 0.0939], ["In", 0.7501, 0.2478, 0.0884], ["In", 0.5079, 0.4948, 0.0902], ["In", 0.7416, 0.7524, 0.0954], ["P", 0.1204, 0.3771, 0.0433], ["As", 0.3869, 0.1373, 0.041], ["P", 0.1226, 0.8738, 0.0545], ["As", 0.3788, 0.6351, 0.0445], ["P", 0.6283, 0.3727, 0.0393], ["As", 0.8864, 0.1233, 0.0387], ["P", 0.6234, 0.8791, 0.0489], ["As", 0.8767, 0.6291, 0.0496], ["In", 0.0602, 0.2227, 0.9902], ["In", 0.2633, 0.9752, 0.0116], ["In", 0.9869, 0.776, 0.0059], ["In", 0.2087, 0.5403, 0.0048], ["In", 0.5319, 0.231, 0.9795], ["In", 0.7355, 0.9911, 0.9929], ["In", 0.513, 0.7635, 0.9935], ["In", 0.7578, 0.5168, 0.9955], ["O", 0.8733, 0.3629, 0.498], ["O", 0.3283, 0.9157, 0.798], ["Lu", 0.812, 0.5108, 0.8878], ["Lu", 0.5618, 0.4843, 0.8162], ["O", 0.015, 0.248, 0.8131], ["O", 0.1421, 0.0187, 0.7213], ["O", 0.5637, 0.6641, 0.8078], ["O", 0.9073, 0.042, 0.8687], ["Lu", 0.0014, 0.2563, 0.5308], ["O", 0.4763, 0.3535, 0.9342], ["O", 0.5213, 0.76, 0.685], ["O", 0.075, 0.4152, 0.6362], ["O", 0.4182, 0.521, 0.6564], ["O", 0.122, 0.2525, 0.7197], ["Lu", 0.5743, 0.2015, 0.6571], ["O", 0.849, 0.8853, 0.5082], ["Lu", 0.0069, 0.6888, 0.9087], ["Lu", 0.6782, 0.716, 0.6478], ["O", 0.9795, 0.4976, 0.7802], ["Lu", 0.7463, 0.7515, 0.934], ["O", 0.2184, 0.461, 0.7784], ["O", 0.2632, 0.172, 0.7811], ["Lu", 0.8714, 0.3664, 0.8071], ["Lu", 0.3096, 0.4065, 0.9089], ["Lu", 0.7734, 0.4127, 0.6618], ["O", 0.8856, 0.0631, 0.7583], ["Lu", 0.7722, 0.097, 0.8251], ["O", 0.6433, 0.6839, 0.5108], ["Lu", 0.7322, 0.0368, 0.5205], ["O", 0.9557, 0.952, 0.6047], ["O", 0.0699, 0.4419, 0.537], ["Lu", 0.2817, 0.1683, 0.7094], ["O", 0.1503, 0.0671, 0.9711], ["O", 0.4577, 0.6946, 0.9292], ["Lu", 0.0133, 0.0132, 0.9216], ["Lu", 0.533, 0.4394, 0.6959], ["O", 0.294, 0.542, 0.9492], ["Lu", 0.2753, 0.1488, 0.9293], ["O", 0.6755, 0.5685, 0.6884], ["O", 0.0146, 0.1882, 0.5918], ["Lu", 0.0536, 0.2715, 0.8786], ["O", 0.6382, 0.6381, 0.9768], ["Lu", 0.4925, 0.7459, 0.5421], ["O", 0.1758, 0.6616, 0.8819], ["O", 0.3579, 0.8731, 0.9702], ["O", 0.3806, 0.8276, 0.4971], ["O", 0.19, 0.2961, 0.9421], ["O", 0.4265, 0.5798, 0.5335], ["O", 0.7227, 0.42, 0.9384], ["Lu", 0.1953, 0.7533, 0.5749], ["O", 0.2037, 0.2548, 0.5337], ["Lu", 0.7419, 0.583, 0.5546], ["O", 0.5701, 0.9373, 0.5237], ["O", 0.5611, 0.8434, 0.8598], ["O", 0.6458, 0.0977, 0.7107], ["Lu", 0.252, 0.4462, 0.644], ["O", 0.6242, 0.8836, 0.9512], ["O", 0.9045, 0.6151, 0.5333], ["O", 0.8222, 0.4687, 0.6005], ["O", 0.2386, 0.6189, 0.6187], ["Lu", 0.2512, 0.8923, 0.7396], ["Lu", 0.2978, 0.3277, 0.8105], ["O", 0.1603, 0.071, 0.6404], ["O", 0.3628, 0.9905, 0.7045], ["Lu", 0.0591, 0.4339, 0.7241], ["Lu", 0.9417, 0.6718, 0.7553], ["Lu", 0.7857, 0.2488, 0.9244], ["O", 0.587, 0.0974, 0.8077], ["O", 0.0347, 0.6893, 0.6041], ["Lu", 0.2555, 0.4815, 0.5297], ["Lu", 0.1165, 0.5504, 0.8291], ["O", 0.5481, 0.6596, 0.6026], ["O", 0.4508, 0.5136, 0.8691], ["O", 0.4218, 0.0348, 0.8615], ["Lu", 0.5832, 0.2239, 0.7602], ["O", 0.8333, 0.1775, 0.5464], ["Lu", 0.5513, 0.532, 0.929], ["Lu", 0.1223, 0.6767, 0.6686], ["O", 0.3333, 0.4127, 0.5837], ["O", 0.9094, 0.3396, 0.6988], ["O", 0.0487, 0.7309, 0.8058], ["Lu", 0.5038, 0.9431, 0.8095], ["Lu", 0.6746, 0.2776, 0.566], ["Lu", 0.5079, 0.0376, 0.5756], ["O", 0.3306, 0.2386, 0.8698], ["Lu", 0.9909, 0.5191, 0.5902], ["O", 0.6878, 0.1835, 0.8768], ["O", 0.885, 0.8769, 0.9642], ["O", 0.863, 0.6174, 0.9452], ["O", 0.1107, 0.6849, 0.9706], ["Lu", 0.065, 0.2361, 0.654], ["Lu", 0.6044, 0.6885, 0.7421], ["Lu", 0.1971, 0.8053, 0.8385], ["O", 0.9616, 0.1948, 0.9363], ["Lu", 0.7079, 0.7565, 0.833], ["O", 0.5058, 0.2139, 0.5863], ["O", 0.4861, 0.5318, 0.7509], ["Lu", 0.11, 0.0356, 0.5728], ["Lu", 0.5555, 0.9405, 0.6964], ["Lu", 0.2748, 0.7215, 0.9359], ["Lu", 0.8518, 0.1025, 0.6088], ["Lu", 0.8133, 0.1901, 0.714], ["O", 0.7617, 0.2414, 0.7813], ["Lu", 0.3195, 0.2329, 0.5841], ["O", 0.6677, 0.3239, 0.7102], ["O", 0.3693, 0.8166, 0.5955], ["O", 0.053, 0.093, 0.5122], ["O", 0.0639, 0.861, 0.8898], ["O", 0.6882, 0.0477, 0.584], ["Lu", 0.313, 0.5897, 0.7499], ["Lu", 0.5102, 0.1898, 0.8681], ["Lu", 0.3079, 0.9646, 0.6368], ["O", 0.7334, 0.472, 0.8263], ["Lu", 0.2595, 0.0622, 0.8332], ["O", 0.181, 0.399, 0.8595], ["Lu", 0.0562, 0.1177, 0.7684], ["O", 0.773, 0.7207, 0.7664], ["Lu", 0.9517, 0.891, 0.8364], ["O", 0.3001, 0.6767, 0.8084], ["O", 0.7486, 0.2323, 0.6367], ["O", 0.1108, 0.9716, 0.8094], ["Lu", 0.3925, 0.696, 0.6471], ["O", 0.0876, 0.8714, 0.5414], ["O", 0.9762, 0.5507, 0.8698], ["O", 0.7776, 0.7238, 0.594], ["O", 0.494, 0.0282, 0.6407], ["O", 0.96, 0.8342, 0.7189], ["O", 0.8499, 0.7677, 0.8756], ["O", 0.7811, 0.9161, 0.811], ["O", 0.2027, 0.5264, 0.7001], ["O", 0.6665, 0.6304, 0.8886], ["O", 0.1471, 0.1042, 0.8853], ["O", 0.7175, 0.8639, 0.6826], ["O", 0.1995, 0.6514, 0.5196], ["Lu", 0.9242, 0.7982, 0.5687], ["O", 0.4523, 0.2587, 0.7085], ["O", 0.1688, 0.8469, 0.6433], ["O", 0.6894, 0.152, 0.9702], ["Lu", 0.4942, 0.4877, 0.5913], ["O", 0.9887, 0.5925, 0.6995], ["O", 0.4561, 0.112, 0.9353], ["Lu", 0.0328, 0.9556, 0.6713], ["O", 0.5891, 0.8675, 0.7579], ["O", 0.6417, 0.1871, 0.507], ["Lu", 0.8007, 0.9005, 0.741], ["O", 0.8829, 0.3401, 0.8751], ["O", 0.933, 0.1081, 0.6718], ["O", 0.3298, 0.8298, 0.8835], ["O", 0.4865, 0.3184, 0.8087], ["Lu", 0.4405, 0.6962, 0.8572], ["O", 0.3594, 0.3898, 0.4885], ["O", 0.2642, 0.2635, 0.6478], ["O", 0.5945, 0.3838, 0.6325], ["O", 0.3154, 0.0516, 0.5771], ["O", 0.2771, 0.7342, 0.7078], ["Lu", 0.4699, 0.9268, 0.9154], ["O", 0.6179, 0.4397, 0.5417]]}, "definitions": "The barrier for holes is the channel's valence edge less the insulator's, and that for electrons is the insulator's conduction edge less the channel's. By our own rule, the glass's valence edge passes over one filled level for every 20 anions, which in oxides usually puts it 0.2 to 0.7 eV under the highest, and with nitrogen can put it further. Its conduction edge passes over up to as many empty levels that are spread over fewer than ten atoms.", "run_times": ["r²SCAN and HSE06 on the channel's crystal in our DFT code (8 atoms): 118 s on 16 vCPUs (AMD EPYC).", "melt, quench and vibrations of the glass with PET-MAD, 6 runs (100 atoms): 776 to 1,995 s each on 4 vCPUs (AMD EPYC, Intel Xeon).", "r²SCAN relaxation of the glass in our DFT code, 6 runs (100 atoms): 135 to 831 s each on 16 vCPUs (AMD EPYC).", "levels of the glass in our DFT code, once with HSE06 and twice with dielectric-dependent PBE0, 6 runs (100 atoms): 531 to 915 s each on 16 vCPUs (AMD EPYC, Intel Xeon).", "melt and quench of the insulator on the channel with PET-MAD, 10 runs (245 atoms): 1,055 to 3,282 s each on 16 vCPUs (AMD EPYC, Intel Xeon).", "r²SCAN relaxation of the stack in our DFT code, 10 runs (245 atoms): 354 to 1,009 s each on 16 vCPUs (AMD EPYC, Intel Xeon)."]}